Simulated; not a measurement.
{"formula": "Ti5Sb3", "space_group": "Pnma", "property": "Bader charges", "method": {"name": "r²SCAN, with Bader's analysis of the density", "program": "our DFT code", "known_error": "In our tests on over 100 crystals, our DFT code's and VASP's mean charges of an element differed by 0.01 e in the median, and by about 0.3 e at most, in perchlorates, where our DFT code's match a calculation with all the electrons."}, "notes": ["Sites are numbered by element in the order of the structure's list, and are given only where an element's atoms differ by 0.05 e or more.", "A Bader charge is not an oxidation state: in a salt it's usually smaller, and in an alloy it also counts how the atoms share the space.", "Our own script averages the atoms' charges, and gives any maximum of the density on a bond between two like atoms of a non-metal or metalloid to those atoms.", "Electrons between the atoms, as in an electride, count as an atom's unless the density has a maximum there.", "The values leave out spin–orbit coupling."], "caution": "The crystal's structure or ground state is in some doubt; see the notes after the results.", "structure": {"cell": {"a": 10.233, "b": 8.322, "c": 7.193}, "sites": [["Ti", "4c", 0.0046, 0.25, 0.0224], ["Ti", "4c", 0.2368, 0.25, 0.32], ["Ti", "4c", 0.2801, 0.25, 0.8291], ["Ti", "8d", 0.0589, 0.0632, 0.7059], ["Sb", "4c", 0.4748, 0.25, 0.0893], ["Sb", "8d", 0.177, 0.5089, 0.0671]], "relaxed_in": "r²SCAN", "starting_structure": "a measured one from the Crystallography Open Database"}, "values": {"mean_charges_e": {"Ti": 0.99, "Sb": -1.64}, "charges_of_unlike_sites_e": {"Ti1": 0.92, "Ti2": 1.13, "Ti3": 0.99, "Ti4": 0.94, "Sb1": -1.73, "Sb2": -1.6}, "mean_basin_volumes_Å3": {"Ti": 12.8, "Sb": 29.7}}, "ground_state": {"method": "r²SCAN", "program": "our DFT code", "energy_above_hull_meV_per_atom": 0, "magnetic_order": "antiferromagnetic", "kind_of_order_is_decided_in_this_method": false}, "notes_on_the_results": {"notes": ["The remaining notes are on the crystal's structure and ground state.", "Learned potentials relaxed some other structures of this formula and put them higher, and DFT didn't calculate them, so one may still be lower.", "The magnetic order is undecided, since the lowest states are too close to rank with confidence. DFT often gives a metal weak moments that the real one lacks, so this one's may not be real.", "In its magnetic order, a distortion strains the crystal by up to 0.3% and shifts atoms by up to 0.04 Å, which is averaged out in the structure that is given."]}, "run_times": {"this_property": ["Our DFT code, r²SCAN single point with Bader charges (64 atoms, 105 k-points, spin-polarised): 16 min on 32 vCPUs (AMD EPYC)."]}}